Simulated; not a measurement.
{"property": "binding energies and charge levels of a defect pair", "host": "silicon", "formula": "Si", "space_group": "Fd-3m", "defect": "Al on a site of Si next to an interstitial C", "symbol": "Al_Si–C_i", "method": "The defects' values and the gaps are calculated by DFT, and not measured. The main ones are the hybrid HSE06's, with r²SCAN's beside them where those were obtained. The program is the DFT code, a plane-wave PAW code, at 420 eV, with one mean-value k-point in each supercell. In every functional the cell is held at r²SCAN's lattice, and the host's sites and the distances between them are r²SCAN's. At each charge r²SCAN relaxed many starts in the small cell (sites, bonds made or broken, spins and random moves), and the best of those in the main cell. HSE06 then relaxed the best few at the charges that might be stable, with further starts where a carrier might settle on one atom. In the main cell the lowest states' energies add r²SCAN's change from that k-point to a 2×2×2 mesh. Charged cells have Kumagai and Oba's correction (Phys. Rev. B 89, 195205), by our own code, with the static permittivity. Band edges are the perfect crystal's in the same functional, a hybrid's from a coarse mesh plus r²SCAN's change to a fine one, and they aren't shifted to the measured gap. As a check of the size, r²SCAN's lowest structures were relaxed again in the large cell. There is no spin–orbit coupling, dispersion term or vibrational energy. Each run's spin is collinear and fixed. Open shells with no net spin were tried only on dangling bonds in a covalent crystal, or where some moments had turned over by themselves. Holes on separate anions were mostly tried only with parallel spins, so their net spin is undecided.", "known_error": "Against 60 measured levels of pairs, most of them in Si and none a deep one in an oxide, this method's HSE06 missed by 0.09 eV on average and by at most 0.42, so close levels or spins may be in the wrong order, and 14 of the 60 came out metastable or at or beyond a band's edge. Against 18 measured binding energies HSE06 missed by 0.21 eV on average and by at most 0.74, nearly always binding too strongly. Other functionals' values weren't checked against measurements. Levels in wide-gap oxides and nitrides are probably less sure, since they move with the share of exact exchange. The large cell moved about 95% of r²SCAN's levels and bindings by 0.09 eV or less, though it tends to move a layered host's further. Searching 61 defects again, with three times the random moves, found a lower state in HSE06 for 5 of them, by 0.2 to 0.5 eV, and at 7 of 183 stable charges.", "definitions": "The two parts are nearest neighbours of their kinds of site, and an interstitial lies beside its partner or on an atom beside it. A binding energy is the separate parts' energy less the pair's, so it's positive where they attract. At a fixed charge the parts share it in the cheapest way that their counted states allow, which may leave a hole (h⁺) or an electron (e⁻) to the crystal. At a given Fermi level each has its own stable charge, and electrons come and go at that level. A neutral defect is the lowest of its neutral state and its charged ones with their carriers given to the crystal, at the band's edge or self-trapped. Each charge has the lowest sites, shape and spin that were found for it, so a level may join states on unlike sites. Levels are thermodynamic. Stable charges, structures and unlabelled values are HSE06's. A level at or just beyond an edge is of a localised state, and may lie inside the real gap, above all where HSE06's is too narrow. Another functional's values are for the same charges, from its own valence band, and may lie outside its own gap. They're left out where no such state was obtained in it, or its lowest isn't counted. A state isn't counted if a carrier has over 30% of its weight spread on the far half of the atoms, so shallow, hydrogen-like levels are missing, and such a donor or acceptor shows as charged across the gap. Nor is one in which the host breaks down at an extreme charge, by joining its anions with more holes than the parts bring or by further atoms leaving their sites, though most that have a milder charge's shape do count, as do most pairs with v_O at +2. Such states weren't searched in full. A state's energy is its cell's less the perfect cell's, with its electrons exchanged at the valence band's top and no reservoir for its atoms. Its nearest atoms are in Å from its middle. An atom's moment is the spin in its share of the cell, which can be a neighbour's dangling bond's. A small v is a vacancy.", "notes_with_values_in_HSE06_unless_they_name_another_method": ["Some of these results are doubtful; see the notes after them."], "band_gap_eV": {"HSE06": 1.14, "r2SCAN": 0.77}, "binding_energies": {"at_fixed_charge": [{"reaction": "Al_Si(-1) + C_i(+1) + h⁺ → Al_Si–C_i(+1)", "binding_eV": {"HSE06": 1.36}}, {"reaction": "Al_Si(-1) + C_i(+1) → Al_Si–C_i(0)", "binding_eV": {"HSE06": 1.0, "r2SCAN": 0.98, "r2SCAN_in_the_large_cell": 0.98}}, {"reaction": "Al_Si(-1) + C_i(0) → Al_Si–C_i(-1)", "binding_eV": {"HSE06": 0.53, "r2SCAN": 0.53, "r2SCAN_in_the_large_cell": 0.53}}], "by_fermi_level_in_HSE06": [{"fermi_level": "the valence band's top", "reaction": "Al_Si(-1) + C_i(+1) → Al_Si–C_i(+1) + e⁻", "binding_eV": {"HSE06": 1.36}}, {"fermi_level": "mid-gap", "reaction": "Al_Si(-1) + C_i(0) → Al_Si–C_i(0) + e⁻", "binding_eV": {"HSE06": 0.76}}, {"fermi_level": "the conduction band's bottom", "reaction": "Al_Si(-1) + C_i(-1) → Al_Si–C_i(-1) + e⁻", "binding_eV": {"HSE06": 0.4}}], "between_neutral_defects_in_HSE06": {"binding_eV": {"HSE06": 1.33}, "with_their_carriers_in_the_crystal": ["Al_Si(-1)"]}}, "stable_charges_in_HSE06": [1, 0, -1], "charge_transition_levels": [{"transition": "(+1/0)", "above_valence_band_eV": {"HSE06": 0.36, "r2SCAN": 0.01, "r2SCAN_in_the_large_cell": 0.0}, "below_conduction_band_in_HSE06_eV": 0.79}, {"transition": "(0/-1)", "above_valence_band_eV": {"HSE06": 0.8, "r2SCAN": 0.58, "r2SCAN_in_the_large_cell": 0.57}, "below_conduction_band_in_HSE06_eV": 0.34}], "parts_alone": {"Al_Si": {"stable_charges_in_HSE06": [-1], "charge_transition_levels": []}, "C_i": {"stable_charges_in_HSE06": [1, 0, -1], "charge_transition_levels": [{"transition": "(+1/0)", "above_valence_band_eV": {"HSE06": 0.33, "r2SCAN": 0.13, "r2SCAN_in_the_large_cell": 0.12}, "below_conduction_band_in_HSE06_eV": 0.82}, {"transition": "(0/-1)", "above_valence_band_eV": {"HSE06": 1.01, "r2SCAN": 0.7, "r2SCAN_in_the_large_cell": 0.69}, "below_conduction_band_in_HSE06_eV": 0.13}]}}, "states": [{"method": "HSE06, with r²SCAN's change to the finer mesh in its energy", "charge": 1, "stable_for_fermi_levels_eV": [0.0, 0.36], "net_spin_μB": 0, "structure": "One Al lies between the sites, with 1 C at 1.93 Å and 6 Si at 2.33 to 2.90 Å. One C lies 0.72 Å from a 4-fold site of Si, with 3 Si at 1.92 to 1.95 Å and 1 Al at 1.93 Å. Those two atoms are 1.93 Å apart.", "energy_eV": {"HSE06": -149.013}, "of_which_Kumagai_Oba_correction_eV": 0.117, "nearest_atoms": ["Al -0.68 -0.68 0.02", "C 0.68 0.68 -0.02", "Si 1.54 1.55 1.46", "Si 1.70 -0.70 -0.93", "Si -0.70 1.71 -0.93", "Si -1.48 -1.48 2.06", "Si -2.69 -2.68 0.49", "Si 0.24 -2.30 -2.20", "Si -2.31 0.25 -2.20", "Si -1.14 -3.81 -0.92", "Si -3.81 -1.14 -0.92"], "next_state_found": {"method": "HSE06", "higher_by_eV": {"HSE06": 0.39}, "net_spin_μB": 0, "structure": "One C lies 0.98 Å from a 4-fold site of Si, with 2 Si at 1.84 Å and 1 Al at 1.87 Å. One Al lies 0.89 Å from a 4-fold site of Si, with 1 C at 1.87 Å and 4 Si at 2.36 to 3.01 Å. Those two atoms are 1.87 Å apart."}}, {"method": "HSE06, with r²SCAN's change to the finer mesh in its energy", "charge": 0, "stable_for_fermi_levels_eV": [0.36, 0.8], "net_spin_μB": 1, "structure": "One C lies between the sites, with 2 Si at 1.81 Å and 1 Al at 1.88 Å. One Al lies 0.72 Å from a 4-fold site of Si, with 1 C at 1.88 Å and 4 Si at 2.35 to 2.93 Å. Those two atoms are 1.88 Å apart. Its largest moments, in μB, are 0.59 on C.", "energy_eV": {"HSE06": -148.655}, "of_which_Kumagai_Oba_correction_eV": 0, "nearest_atoms": ["C 0.00 0.00 -0.94", "Al 0.00 0.00 0.94", "Si -1.25 1.24 -1.40", "Si 1.24 -1.24 -1.40", "Si 1.54 1.54 1.81", "Si -1.55 -1.54 1.81", "Si 0.03 2.78 -2.60", "Si 2.78 0.04 -2.60", "Si -2.78 -0.03 -2.60", "Si -0.04 -2.78 -2.60"], "next_state_found": {"method": "HSE06, with r²SCAN's change to the finer mesh in its energy", "higher_by_eV": {"HSE06": 0.14}, "net_spin_μB": 1, "structure": "One C lies between the sites, with 3 Si at 1.79 to 1.84 Å. One Al lies 0.33 Å from a 4-fold site of Si, with 5 Si at 2.42 to 3.03 Å. Those two atoms are 3.90 Å apart. Of the host's other atoms, these have drawn apart: Si–Si from 2.36 to 3.27 Å. Its largest moments, in μB, are 0.56 on C."}}, {"method": "HSE06, with r²SCAN's change to the finer mesh in its energy", "charge": -1, "stable_for_fermi_levels_eV": [0.8, 1.14], "net_spin_μB": 0, "structure": "One C lies between the sites, with 3 Si at 1.75 to 1.79 Å. One Al lies 0.36 Å from a 4-fold site of Si, with 5 Si at 2.43 to 3.10 Å. Those two atoms are 3.88 Å apart. Of the host's other atoms, these have drawn apart: Si–Si from 2.36 to 3.17 Å.", "energy_eV": {"HSE06": -147.856}, "of_which_Kumagai_Oba_correction_eV": 0.083, "nearest_atoms": ["C 1.31 1.31 0.58", "Al -1.31 -1.31 -0.58", "Si 0.86 0.85 -1.05", "Si 2.51 2.51 1.09", "Si 0.10 0.10 1.14", "Si -0.13 -2.93 -1.95", "Si -2.93 -0.13 -1.95", "Si -2.79 -2.79 0.83", "Si 3.97 1.18 2.30", "Si 1.18 3.97 2.30"], "next_state_found": {"method": "HSE06, with r²SCAN's change to the finer mesh in its energy", "higher_by_eV": {"HSE06": 0.12}, "net_spin_μB": 0, "structure": "One Al lies 0.64 Å from a 4-fold site of Si, with 1 C at 1.85 Å and 4 Si at 2.35 to 2.84 Å. One C lies between the sites, with 2 Si at 1.77 Å and 1 Al at 1.85 Å. Those two atoms are 1.85 Å apart."}}, {"method": "HSE06, with r²SCAN's change to the finer mesh in its energy", "charge": -2, "stable_for_fermi_levels_eV": null, "net_spin_μB": 1, "structure": "One C lies between the sites, with 3 Si at 1.77 to 1.80 Å. One Al lies 0.39 Å from a 4-fold site of Si, with 5 Si at 2.43 to 3.03 Å. Those two atoms are 3.75 Å apart. Of the host's other atoms, these have drawn apart: Si–Si from 2.36 to 3.16 Å. Its largest moments, in μB, are 0.22 on Si.", "energy_eV": {"HSE06": -146.405}, "of_which_Kumagai_Oba_correction_eV": 0.354}, {"method": "HSE06, with r²SCAN's change to the finer mesh in its energy", "charge": -3, "stable_for_fermi_levels_eV": null, "net_spin_μB": 0, "structure": "One C lies between the sites, with 3 Si at 1.78 to 1.80 Å. One Al lies 0.41 Å from a 4-fold site of Si, with 5 Si at 2.43 to 2.96 Å. Those two atoms are 3.71 Å apart. Of the host's other atoms, these have drawn apart: Si–Si from 2.36 to 3.18 Å.", "energy_eV": {"HSE06": -144.725}, "of_which_Kumagai_Oba_correction_eV": 0.767}], "search": {"charges_tried": [-3, -2, -1, 0, 1, 2, 3], "r2SCAN_relaxations_in_the_small_cell": 459, "r2SCAN_relaxations_in_the_main_cell": 43, "HSE06_relaxations": 21}, "host_crystal": {"lattice": "relaxed in r²SCAN", "primitive_cell_Å": ["0.0000 2.7221 -2.7221", "-2.7221 -2.7221 0.0000", "0.0000 2.7221 2.7221"], "atoms_Å": ["Si -2.0415 0.6805 -2.0416", "Si -0.6805 2.0416 2.0416"], "static_permittivity_in_r2SCAN_xx_yy_zz": [11.7, 11.7, 11.7], "supercells": {"small": {"atoms": 64, "nearest_image_Å": 10.9}, "main": {"atoms": 216, "nearest_image_Å": 16.3, "matrix": [[-3, -6, -3], [-3, 0, 3], [-3, 0, -3]], "k_point": [0.23, -0.23, -0.25]}, "large": {"atoms": 512, "nearest_image_Å": 21.8}}}, "notes_on_the_results": {"notes_with_values_in_HSE06_unless_they_name_another_method": ["Al_Si–C_i(+1) is metastable: in r²SCAN the same atoms are 0.23 eV lower as another defect, which isn't counted and wasn't itself searched. There: One Si lies between the sites, with 1 Al at 2.40 Å and 9 Si at 2.49 to 3.11 Å. One C lies on a 4-fold site of Si, with 1 Al at 1.98 Å and 3 Si at 1.98 to 1.99 Å. One Al lies 0.63 Å from a 4-fold site of Si, with 1 C at 1.98 Å and 4 Si at 2.40 to 2.69 Å.", "In r²SCAN, at some Fermi levels, the atoms of Al_Si–C_i are lower as another defect of charge +1, which isn't counted. There: One Si lies between the sites, with 1 Al at 2.40 Å and 9 Si at 2.49 to 3.11 Å. One C lies on a 4-fold site of Si, with 1 Al at 1.98 Å and 3 Si at 1.98 to 1.99 Å. One Al lies 0.63 Å from a 4-fold site of Si, with 1 C at 1.98 Å and 4 Si at 2.40 to 2.69 Å."]}, "run_times": ["search of many r²SCAN relaxations, four at a time, in the small cell, 12 runs (64 to 65 atoms): 233 to 1,315 s each on 16 vCPUs (AMD EPYC).", "r²SCAN relaxation, in the main cell, 44 runs: 70 to 552 s each on 8 vCPUs (AMD EPYC, Intel Xeon).", "HSE06 band edges, in the primitive cell (2 atoms): 7 s on 32 vCPUs (AMD EPYC).", "r²SCAN band edges, in the primitive cell, 2 runs (2 atoms): 6 to 14 s each on 32 vCPUs (AMD EPYC).", "HSE06 relaxation, in the main cell, 22 runs: 7 to 18 s each on one H100.", "r²SCAN single point, in the main cell on 2×2×2 k-points, 25 runs: 87 to 349 s each on 16 vCPUs (AMD EPYC, Intel Xeon).", "r²SCAN single point, in the main cell, 10 runs: 59 to 154 s each on 8 vCPUs (AMD EPYC).", "r²SCAN relaxation, in the large cell: 113 s on 32 vCPUs (AMD EPYC).", "r²SCAN relaxation, in the large cell, 3 runs: 10 to 17 s each on one H100."]}